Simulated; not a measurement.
{"material": "amorphous SiO₂/largely crystalline HfO₂ with an oxide layer of 75% Al and 25% B", "family": "dipole layers between amorphous silica and largely crystalline hafnia", "design": {"dopant": "Al", "codopant": "B", "share": 25}, "added_cations_1e14_per_cm2": {"Al": 5.44, "B": 1.81}, "method": "Learned potentials made this structure. NEP89 quenched the two films, and PET-MAD relaxed them, and then, with every mass set to 25 u, melted the middle of the stack at 5000 K, held it at 3200 K for 4.5 ps, cooled it to 1400 K in 9 ps and then to 100 K, and relaxed it. r²SCAN at 500 eV (PAW, Γ point, dipole correction) then relaxed it for up to 12 steps, towards 0.12 eV/Å. Atoms tagged 0 stayed where the potentials put them, and those tagged 2 moved as one body. The undoped stacks' and crystalline oxides' values were calculated beforehand in the DFT code, with the same PAW files. A threshold shift is the vacuum step of a blank, which is the same stack with a layer of HfO₂, less this stack's.", "check_against_measurements": "This method missed its check: for six elements, differences between mean shifts were 0.32 V off, where 0.25 was allowed and predicting no change gives 0.44. That supports a large change's direction, and not its size. The other quantities are unchecked. Measured with Al alone, in other stacks: +40 mV for each 10¹⁴/cm² (Suarez-Segovia et al., IEEE Electron Device Letters), and +0.12 V for 0.56 nm of its oxide (Zheng et al., IEEE Transactions on Electron Devices, 2022). No measured shift was compared for B.", "limits": "There is no silicon channel, gate metal or fixed charge, and the layer was put at the interface by hand. The potentials have no explicit long-range electrostatics. PET-MAD's energies favour large dipoles more than r²SCAN's do, so it probably exaggerates differences between layers. The slab's free faces can set its gap. The melt's height is fixed by an assumed volume for each oxide, which the added thickness mostly repeats.", "note": "This is one small glass. Its step scatters from glass to glass by 0.6 to 1.2 V, depending on the layer, so only the mean of many is a prediction. A state's shares are as the DFT code divides it among the atoms, and another division would give other shares.", "zero_of_the_shifts": "The blank only adds HfO₂ to HfO₂, which should shift nothing, yet its vacuum step lies 0.26 ± 0.05 V from that of the stack with no layer, for an unknown cause. So the zero of these shifts is unsure by about that much, and those from the blank were mostly more negative than the measured ones.", "threshold_shift_of_all_cells_V": {"mean": 0.13, "standard_error": 0.077, "cells": 128, "mean_from_the_stack_with_no_layer": 0.394}, "r2SCAN": {"vacuum_step_hafnia_less_silica_eV": -0.172, "slab_gap_eV": 4.02, "highest_filled_state_shares": {"Si": 0.0, "O": 0.95, "Hf": 0.04, "Al": 0.0, "B": 0.0}, "lowest_empty_state_shares": {"Si": 0.3, "O": 0.68, "Hf": 0.01, "Al": 0.02, "B": 0.0}, "threshold_shift_V": -1.661, "largest_force_left_eV_per_angstrom": 0.084, "dopants": {"Al": {"effective_coordination_number": 3.91, "oxygen_bond_angstrom": 1.778, "share_of_its_oxygens_on_Si": 0.24, "share_of_its_oxygens_on_Hf": 0.62}, "B": {"effective_coordination_number": 2.93, "oxygen_bond_angstrom": 1.374, "share_of_its_oxygens_on_Si": 0.17, "share_of_its_oxygens_on_Hf": 0.33}}, "Si_O_Si_bridges": 43, "oxygens_on_one_Si": 9, "O_O_bonds": 0}, "structure_from_the_learned_potentials": {"cell_angstrom": [10.5, 10.5, 29.0], "elements": "Si O O O O Si O Si O O O O O O O O Si O O O O Si Si O Si Si Si Si O O O O O O O O O Si O O O Si Si O O O Si O Si Si Si Si O O Si O O O O O O O Si Si O O Si Si O Si O O Hf O O O Hf O O Hf O Hf Hf Hf O O O Hf Hf Hf O O O O O O O O O O O Hf O Hf Hf O O O Hf Hf O Hf O Hf O O O O O Hf Hf O O O O O Hf O O O O Hf Hf O Hf O O O O O O O Hf Hf Al B O O Al O O O O O Al O B O Al O O Al Al O", "tags": "11111001100110100000000001110111011111111100100110011011011010110000000121211111112121121212121212212222112111111121222221222111221221112222122211111111111111111111", "positions_angstrom": [[1.466, 9.634, 11.42], [7.419, 6.139, 12.411], [7.349, 0.951, 14.467], [2.874, 6.782, 12.122], [4.352, 0.175, 10.681], [8.188, 0.898, 7.022], [1.486, 5.811, 5.373], [4.918, 0.956, 12.009], [0.744, 7.99, 11.131], [5.612, 6.841, 7.37], [10.018, 4.666, 8.632], [7.976, 3.945, 10.994], [0.062, 3.92, 14.367], [2.063, 1.444, 7.993], [8.894, 9.107, 10.443], [3.98, 1.221, 6.044], [5.26, 0.381, 6.615], [0.76, 6.857, 7.688], [5.217, 0.581, 8.216], [10.128, 4.132, 6.126], [8.543, 2.496, 7.349], [6.962, 6.324, 8.168], [1.515, 7.2, 6.282], [6.756, 0.891, 6.21], [4.861, 9.972, 9.324], [1.53, 6.409, 11.395], [10.211, 1.525, 11.449], [7.453, 2.729, 11.984], [9.312, 0.175, 6.048], [3.558, 1.666, 12.546], [9.126, 6.444, 10.617], [0.643, 5.435, 12.325], [3.102, 7.544, 6.496], [0.33, 0.105, 12.033], [6.077, 2.016, 11.51], [5.503, 0.093, 13.244], [6.276, 9.354, 9.892], [0.935, 3.958, 13.039], [1.804, 10.21, 9.97], [10.415, 1.492, 9.803], [6.7, 5.726, 9.681], [6.015, 3.965, 14.398], [1.259, 4.335, 6.087], [4.125, 8.691, 8.631], [1.642, 5.781, 9.928], [7.865, 5.227, 7.303], [2.407, 1.551, 6.363], [9.387, 7.934, 12.833], [3.473, 8.025, 13.045], [0.943, 5.465, 8.51], [9.067, 4.085, 7.382], [7.736, 9.158, 9.287], [7.215, 3.492, 13.382], [0.387, 9.993, 7.912], [9.518, 7.887, 11.265], [9.05, 9.712, 15.873], [1.448, 0.438, 5.667], [8.668, 1.649, 11.877], [4.825, 2.87, 14.435], [7.754, 7.709, 8.601], [0.539, 2.794, 11.983], [8.077, 10.421, 8.367], [7.77, 5.537, 10.903], [3.335, 2.52, 13.914], [0.643, 8.482, 5.73], [5.111, 9.277, 6.291], [0.287, 9.986, 6.289], [4.492, 8.036, 7.174], [2.027, 2.975, 5.629], [0.948, 0.635, 8.914], [1.867, 4.512, 7.59], [2.504, 3.846, 13.409], [8.434, 9.706, 22.088], [7.122, 4.48, 18.75], [4.554, 9.699, 23.575], [8.507, 2.639, 20.03], [0.571, 0.978, 19.514], [9.718, 7.771, 17.931], [9.566, 4.489, 17.434], [2.201, 4.316, 19.121], [5.347, 5.348, 13.968], [3.929, 7.964, 19.332], [0.6, 0.945, 23.185], [2.313, 8.144, 16.423], [7.319, 0.957, 21.805], [2.066, 7.866, 18.527], [8.003, 9.467, 19.953], [5.851, 0.952, 23.199], [0.396, 4.846, 16.089], [3.192, 6.19, 22.094], [5.771, 10.281, 18.548], [1.745, 9.692, 23.613], [5.861, 7.045, 19.505], [4.554, 6.194, 23.576], [3.425, 6.047, 19.996], [1.746, 6.19, 23.613], [0.954, 9.566, 16.064], [6.999, 6.206, 23.627], [1.749, 2.691, 23.612], [8.569, 6.441, 19.949], [4.604, 4.45, 21.611], [0.602, 7.943, 23.19], [4.6, 0.947, 21.613], [0.601, 4.443, 23.189], [4.23, 1.079, 19.237], [1.911, 3.717, 17.166], [4.557, 2.702, 23.568], [4.495, 4.466, 18.276], [6.036, 3.173, 17.515], [0.28, 7.735, 19.57], [0.697, 5.675, 19.481], [7.63, 0.899, 19.181], [3.233, 2.764, 20.021], [9.359, 4.418, 19.367], [9.847, 0.957, 21.601], [5.946, 2.188, 19.43], [9.851, 7.951, 21.606], [4.604, 7.942, 21.616], [9.804, 9.706, 23.559], [5.851, 4.452, 23.201], [8.437, 6.206, 22.094], [4.234, 8.371, 17.33], [7.322, 7.954, 21.808], [7.0, 2.704, 23.621], [6.997, 9.704, 23.618], [0.708, 9.596, 20.04], [5.533, 5.076, 19.774], [7.102, 8.166, 17.559], [2.073, 0.942, 21.797], [9.805, 6.201, 23.567], [0.602, 3.116, 19.535], [8.435, 2.707, 22.09], [3.19, 9.693, 22.096], [3.515, 9.771, 20.016], [8.631, 7.827, 16.324], [1.585, 6.375, 16.29], [9.849, 4.454, 21.605], [2.078, 7.941, 21.804], [7.322, 4.459, 21.81], [2.074, 4.442, 21.799], [2.171, 1.018, 18.213], [9.807, 2.702, 23.561], [5.853, 7.95, 23.203], [3.19, 2.694, 22.091], [6.064, 6.825, 13.528], [6.248, 0.156, 14.424], [9.565, 6.337, 15.196], [2.683, 9.307, 12.367], [8.388, 1.008, 15.853], [5.038, 7.949, 12.776], [3.089, 8.01, 14.586], [6.663, 4.036, 15.858], [7.434, 1.607, 17.223], [9.51, 0.694, 18.474], [2.626, 2.076, 16.829], [2.559, 1.806, 15.115], [10.368, 10.342, 15.907], [4.345, 1.974, 17.338], [5.744, 9.273, 17.094], [7.314, 7.362, 14.66], [10.168, 1.175, 15.765], [7.488, 7.834, 19.367], [8.656, 6.662, 13.735], [5.886, 9.9, 15.506]]}, "structure_after_r2SCAN": {"cell_angstrom": [10.5, 10.5, 29.0], "elements": "Si O O O O Si O Si O O O O O O O O Si O O O O Si Si O Si Si Si Si O O O O O O O O O Si O O O Si Si O O O Si O Si Si Si Si O O Si O O O O O O O Si Si O O Si Si O Si O O Hf O O O Hf O O Hf O Hf Hf Hf O O O Hf Hf Hf O O O O O O O O O O O Hf O Hf Hf O O O Hf Hf O Hf O Hf O O O O O Hf Hf O O O O O Hf O O O O Hf Hf O Hf O O O O O O O Hf Hf Al B O O Al O O O O O Al O B O Al O O Al Al O", "tags": "11111001100110100000000001110111011111111100100110011011011010110000000121211111112121121212121212212222112111111121222221222111221221112222122211111111111111111111", "positions_angstrom": [[1.318, 9.607, 11.424], [7.214, 6.09, 12.365], [7.072, 0.832, 14.485], [2.712, 6.739, 12.162], [4.246, 0.12, 10.646], [8.188, 0.898, 7.022], [1.486, 5.811, 5.373], [4.717, 0.925, 11.99], [0.605, 7.943, 11.144], [5.612, 6.841, 7.37], [10.018, 4.666, 8.632], [7.806, 3.889, 11.0], [-0.26, 3.84, 14.254], [2.063, 1.444, 7.993], [8.842, 9.082, 10.459], [3.98, 1.221, 6.044], [5.26, 0.381, 6.615], [0.76, 6.857, 7.688], [5.217, 0.581, 8.216], [10.128, 4.132, 6.126], [8.543, 2.496, 7.349], [6.962, 6.324, 8.168], [1.515, 7.2, 6.282], [6.756, 0.891, 6.21], [4.861, 9.972, 9.324], [1.396, 6.368, 11.408], [10.049, 1.485, 11.388], [7.274, 2.658, 11.973], [9.312, 0.175, 6.048], [3.329, 1.637, 12.448], [8.992, 6.393, 10.629], [0.468, 5.393, 12.279], [3.102, 7.544, 6.496], [0.168, 0.079, 11.994], [5.893, 1.963, 11.484], [5.228, 0.041, 13.228], [6.269, 9.369, 9.898], [0.704, 3.912, 12.994], [1.728, 10.178, 9.989], [10.346, 1.46, 9.751], [6.624, 5.7, 9.638], [5.733, 3.862, 14.334], [1.259, 4.335, 6.087], [4.125, 8.691, 8.631], [1.603, 5.772, 9.937], [7.865, 5.227, 7.303], [2.407, 1.551, 6.363], [9.206, 7.874, 12.845], [3.282, 7.994, 13.075], [0.943, 5.465, 8.51], [9.067, 4.085, 7.382], [7.722, 9.161, 9.286], [6.993, 3.379, 13.384], [0.387, 9.993, 7.912], [9.392, 7.831, 11.287], [8.692, 9.583, 15.864], [1.448, 0.438, 5.667], [8.494, 1.583, 11.791], [4.548, 2.75, 14.4], [7.754, 7.709, 8.601], [0.346, 2.774, 11.902], [8.077, 10.421, 8.367], [7.637, 5.481, 10.896], [3.057, 2.425, 13.854], [0.643, 8.482, 5.73], [5.111, 9.277, 6.291], [0.287, 9.986, 6.289], [4.492, 8.036, 7.174], [2.027, 2.975, 5.629], [0.948, 0.635, 8.914], [1.867, 4.512, 7.59], [2.259, 3.784, 13.393], [7.904, 9.536, 21.992], [6.622, 4.31, 18.65], [4.023, 9.529, 23.478], [7.994, 2.474, 19.937], [0.043, 0.82, 19.417], [9.322, 7.615, 17.865], [9.127, 4.335, 17.345], [1.691, 4.148, 19.048], [5.075, 5.206, 13.769], [3.457, 7.789, 19.275], [0.069, 0.775, 23.089], [1.923, 7.964, 16.372], [6.788, 0.787, 21.709], [1.61, 7.703, 18.448], [7.479, 9.307, 19.876], [5.32, 0.782, 23.103], [-0.014, 4.707, 16.026], [2.661, 6.02, 21.998], [5.295, 10.15, 18.465], [1.214, 9.522, 23.517], [5.367, 6.849, 19.439], [4.023, 6.024, 23.48], [2.919, 5.866, 19.907], [1.215, 6.02, 23.517], [0.594, 9.392, 15.943], [6.468, 6.036, 23.531], [1.218, 2.521, 23.516], [8.055, 6.275, 19.852], [4.073, 4.28, 21.515], [0.071, 7.773, 23.094], [4.069, 0.777, 21.517], [0.07, 4.272, 23.092], [3.71, 0.919, 19.137], [1.425, 3.533, 17.081], [4.026, 2.532, 23.472], [3.998, 4.297, 18.175], [5.533, 3.024, 17.391], [-0.166, 7.578, 19.518], [0.203, 5.513, 19.403], [7.102, 0.756, 19.122], [2.715, 2.59, 19.927], [8.843, 4.257, 19.267], [9.316, 0.787, 21.505], [5.415, 2.06, 19.334], [9.32, 7.781, 21.51], [4.073, 7.772, 21.52], [9.273, 9.536, 23.463], [5.32, 4.282, 23.105], [7.906, 6.036, 21.998], [3.812, 8.214, 17.282], [6.791, 7.784, 21.712], [6.469, 2.533, 23.525], [6.466, 9.533, 23.522], [0.234, 9.452, 19.966], [5.031, 4.867, 19.684], [6.654, 8.01, 17.52], [1.542, 0.772, 21.701], [9.274, 6.03, 23.471], [0.085, 2.95, 19.438], [7.904, 2.536, 21.994], [2.659, 9.523, 22.0], [3.026, 9.604, 19.918], [8.204, 7.717, 16.31], [1.249, 6.183, 16.184], [9.318, 4.284, 21.509], [1.547, 7.771, 21.708], [6.791, 4.289, 21.714], [1.543, 4.272, 21.703], [1.662, 0.856, 18.108], [9.276, 2.532, 23.465], [5.322, 7.78, 23.107], [2.659, 2.524, 21.994], [5.795, 6.705, 13.441], [5.963, 0.056, 14.418], [9.211, 6.249, 15.188], [2.51, 9.28, 12.392], [8.056, 0.87, 15.921], [4.836, 7.923, 12.758], [2.861, 7.93, 14.598], [6.274, 4.005, 15.826], [6.964, 1.5, 17.169], [8.98, 0.518, 18.374], [2.134, 1.904, 16.719], [2.215, 1.679, 14.986], [10.016, 10.189, 15.854], [3.852, 1.803, 17.232], [5.309, 9.124, 17.033], [6.988, 7.278, 14.59], [9.842, 1.033, 15.767], [6.967, 7.662, 19.33], [8.384, 6.64, 13.715], [5.56, 9.773, 15.468]]}, "run_times": ["melt and quench of 2 cells with the learned potential PET-MAD, 64 runs (164 atoms): 2,180 to 7,327 s each on 4 vCPUs (AMD EPYC, Intel Xeon).", "r²SCAN relaxation, 128 runs (164 atoms): 112 to 1,046 s each on 16 vCPUs (AMD EPYC, Intel Xeon).", "HSE06 single point, 4 runs (164 atoms): 366 to 703 s each on 16 vCPUs (AMD EPYC)."]}